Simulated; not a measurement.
{"formula": "C16H28Cl2N4PdS2", "space_group": "P-1", "property": "Bader charges", "method": {"name": "r²SCAN+rVV10, with Bader's analysis of the density", "program": "our DFT code", "known_error": "In our tests on over 100 crystals, our DFT code's and VASP's mean charges of an element differed by 0.01 e in the median, and by about 0.3 e at most, in perchlorates, where our DFT code's match a calculation with all the electrons."}, "notes": ["Sites are numbered by element in the order of the structure's list, and are given only where an element's atoms differ by 0.05 e or more.", "A Bader charge is not an oxidation state: in a salt it's usually smaller, and in an alloy it also counts how the atoms share the space.", "Our own script averages the atoms' charges, and gives any maximum of the density on a bond between two like atoms of a non-metal or metalloid to those atoms.", "The remaining notes are on the crystal's structure and ground state.", "In a crystal of molecules, the gap in r²SCAN+rVV10 was typically 35 to 45% narrower than by G₀W₀ in our tests."], "structure": {"cell": {"a": 7.792, "b": 7.681, "c": 9.7, "alpha": 95.68, "beta": 91.93, "gamma": 115.22}, "sites": [["N", "2i", 0.0893, 0.7857, 0.751], ["N", "2i", 0.2479, 0.7932, 0.9378], ["H", "2i", -0.0511, 0.0462, 0.394], ["H", "2i", 0.0973, 0.2998, 0.4269], ["H", "2i", 0.0383, 0.6782, 0.1505], ["H", "2i", 0.1418, 0.1547, 0.2903], ["H", "2i", 0.1743, 0.5422, 0.1405], ["H", "2i", 0.1953, 0.6279, 0.6094], ["H", "2i", 0.3389, 0.9789, 0.1218], ["H", "2i", 0.3373, 0.3555, 0.6537], ["H", "2i", 0.4008, 0.6368, 0.8542], ["H", "2i", 0.4261, 0.0865, 0.6786], ["H", "2i", 0.4569, 0.8271, 0.0882], ["H", "2i", 0.4749, 0.1569, 0.5121], ["H", "2i", 0.4315, 0.4963, 0.3937], ["H", "2i", 0.4652, 0.5598, 0.2231], ["Pd", "1a", 0, 0, 0], ["C", "2i", 0.0322, 0.1762, 0.3463], ["C", "2i", 0.1182, 0.8499, 0.8882], ["C", "2i", 0.1809, 0.6863, 0.1692], ["C", "2i", 0.2001, 0.6902, 0.7148], ["C", "2i", 0.2999, 0.6943, 0.8333], ["C", "2i", 0.3191, 0.8323, 0.0838], ["C", "2i", 0.4883, 0.3875, 0.6673], ["C", "2i", 0.5152, 0.2063, 0.6232], ["S", "2i", 0.2395, 0.7608, 0.3543], ["Cl", "2i", 0.2733, 0.2834, 0.9919]], "relaxed_in": "r²SCAN+rVV10", "starting_structure": "a measured one from the Crystallography Open Database"}, "values": {"mean_charges_e": {"N": -1.34, "H": 0.06, "Pd": 0.58, "C": 0.27, "S": -0.06, "Cl": -0.58}, "charges_of_unlike_sites_e": {"H1": 0.04, "H2": 0.05, "H3": 0.08, "H4": 0.08, "H5": 0.07, "H6": 0.12, "H7": 0.06, "H8": 0.01, "H9": 0.16, "H10": 0.04, "H11": 0.08, "H12": 0.05, "H13": 0.0, "H14": 0.05, "C1": 0.34, "C2": 0.94, "C3": -0.11, "C4": 0.36, "C5": 0.38, "C6": 0.35, "C7": -0.01, "C8": -0.08}, "mean_basin_volumes_Å3": {"N": 10.9, "H": 6.5, "Pd": 19.2, "C": 9.4, "S": 27.9, "Cl": 30.2}}, "ground_state": {"method": "r²SCAN+rVV10", "program": "our DFT code", "energy_above_hull_meV_per_atom": 186, "magnetic_order": "none"}, "notes_on_the_results": {"notes": ["The remaining notes are on the crystal's structure and ground state.", "Its volume ends 6% smaller than in the measured structure from which it began. The calculation leaves out thermal and zero-point expansion."]}, "run_times": {"this_property": ["Our DFT code, r²SCAN+rVV10 single point with Bader charges (53 atoms, 80 k-points): 34 s on 16 vCPUs (AMD EPYC)."]}}